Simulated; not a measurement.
{"formula": "Ag2MnCr2S6", "space_group": "C2/m", "property": "orbital make-up of the electronic states", "method": {"name": "r²SCAN, with Löwdin's projections of the states", "program": "our DFT code", "known_error": "In our tests on 61 crystals, our DFT code and VASP agreed within 0.05 eV on a centre and 1 point on a share nine times in ten, but another choice of orbitals often changes a share by 10 to 60% of itself, and typically moves a centre by 0.1 eV, or by 0.3 for an early metal's d and 0.7 for a metal's p."}, "notes": ["Our DFT code projects the states on free atoms' orbitals, made orthogonal by Löwdin's method, and our own script averages over energy, so counts and shares are approximate.", "A shell's centre is the mean energy of the middle 80% of its filled states, over all its element's atoms, and its marks are the means around their 10% and 90% points. Its count includes its share of the bonds, so a formally empty shell has one too.", "Energies are from the valence-band top, and states are counted down to −12 eV, or −17 for Cr 3d and S 3p. A shell may have gaps between its marks, so its centre is a mean and needn't be a level. Weight in a distant band can pull a mark far out, and the centre too.", "The shares of the highest filled and the lowest empty state are means over any states that are degenerate with them. Those within 0.3 eV can differ, since a flatter band nearby can outweigh that state.", "The rest of the states lies in shells that aren't named, such as most elements' outer s, or in no orbital, as between the atoms. Most metals' empty p shells aren't projected on, so their neighbours' counts and shares take in part of that weight.", "The remaining notes are on the crystal's structure and ground state.", "A non-collinear magnetic order, of which none was calculated, may be lower.", "r²SCAN can choose the wrong magnetic order, or give one to a crystal that really has none."], "caution": "The crystal's structure or ground state is in some doubt; see the notes after the results.", "values": {"filled_shells": {"Ag 4d": {"electrons_per_atom": 9.8, "centre_eV": -3.69, "lower_mark_eV": -5.0, "upper_mark_eV": -2.5}, "Mn 3d": {"electrons_per_atom": 5.2, "centre_eV": -3.57, "lower_mark_eV": -5.1, "upper_mark_eV": -2.0}, "Cr 3d": {"electrons_per_atom": 4.7, "centre_eV": -2.21, "lower_mark_eV": -5.6, "upper_mark_eV": -0.6}, "S 3p": {"electrons_per_atom": 4.7, "centre_eV": -3.13, "lower_mark_eV": -5.5, "upper_mark_eV": -1.0}}, "shares_within_0.3_eV_of_the_valence_band_top_percent": {"S 3p": 73, "Cr 3d": 21, "Ag 4d": 2, "Mn 3d": 1, "the rest": 3}, "shares_within_0.3_eV_of_the_conduction_band_bottom_percent": {"S 3p": 47, "Mn 3d": 30, "Cr 3d": 9, "Ag 4d": 2, "the rest": 12}, "shares_of_the_highest_filled_state_percent": {"S 3p": 88, "Cr 3d": 7, "Ag 4d": 3, "the rest": 2}, "shares_of_the_lowest_empty_state_percent": {"S 3p": 32, "Mn 3d": 31, "Cr 3d": 15, "Ag 4d": 1, "the rest": 20}}, "structure": {"cell": {"a": 6.039, "b": 10.418, "c": 7.238, "beta": 98.15}, "sites": [["Ag", "4g", 0, 0.1524, 0], ["Mn", "2c", 0, 0, 0.5], ["Cr", "4h", 0, 0.3385, 0.5], ["S", "4i", 0.356, 0, 0.6825], ["S", "8j", 0.1337, 0.165, 0.3228]], "relaxed_in": "r²SCAN", "starting_structure": "a calculated one from the Alexandria database"}, "ground_state": {"method": "r²SCAN", "program": "our DFT code", "energy_above_hull_meV_per_atom": 35, "magnetic_order": "antiferromagnetic"}, "notes_on_the_results": {"notes": ["The remaining notes are on the crystal's structure and ground state.", "Without a U, the gap in r²SCAN of a compound with moments on an open d shell can be several times too narrow."]}, "run_times": {"this_property": ["Our DFT code, r²SCAN single point with density of states (22 atoms, 108 k-points, 484-point k-mesh for the density of states, spin-polarised): 78 s on 16 vCPUs (AMD EPYC)."]}}